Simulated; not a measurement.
{"formula": "TmAu2", "space_group": "I4/mmm", "property": "relaxed structure and ground state", "method": {"name": "rev-vdW-DF2", "program": "VASP 6.6.1", "in_general": "The crystal is relaxed with density functional theory in VASP, a plane-wave PAW code, using rev-vdW-DF2, a nonlocal van der Waals functional, with spin. DFT starts from a learned potential's guess (PET-MAD or PET-OMat) where that lies near the starting structure, and from the starting structure too where the guess goes far. A few collinear magnetic orders are tried wherever a moment survives, and the relaxation keeps the starting symmetry unless such an order lowers it. All this is at 0 K, for perfectly ordered crystals, without zero-point energy, spin–orbit coupling or a Hubbard U. VASP gives the energies, forces and stresses, and our own optimiser moves the atoms and the cell, with the stress corrected for the finite cutoff.", "caveats": ["Holding 4f in the core can leave false steps in formation energy against La and Lu, which keep it in the valence. We haven't measured them in rev-vdW-DF2. A frozen 4f shell overstates the lanthanides' contraction. In our r²SCAN tests against measured cells, insulators' volumes were typically 2% too large with Pr or Nd and 1 to 2% too small with Dy to Tm, against 0.5% too large with Y, La or Lu.", "Our PAW files hold the 4f electrons of Tm in the core, as those of a trivalent ion, so its 4f moments and levels are left out unless a method treats that shell by name."]}, "notes": ["Tm is calculated as trivalent, with its 4f electrons held in the core, so their moment and levels are left out.", "Holding 4f in the core can leave false steps in formation energy against La and Lu, which keep it in the valence. We haven't measured them in rev-vdW-DF2. A frozen 4f shell overstates the lanthanides' contraction. In our r²SCAN tests against measured cells, insulators' volumes were typically 2% too large with Pr or Nd and 1 to 2% too small with Dy to Tm, against 0.5% too large with Y, La or Lu."], "structure": {"cell": {"a": 3.669, "c": 8.925}, "sites": [["Tm", "2a", 0, 0, 0], ["Au", "4e", 0, 0, 0.3355]], "relaxed_in": "rev-vdW-DF2", "starting_structure": "a measured one from the Crystallography Open Database", "before_relaxation": {"space_group": "I4/mmm", "cell": {"a": 3.644, "c": 8.896}, "sites": [["Tm", "2a", 0, 0, 0], ["Au", "4e", 0, 0, 0.333]]}}, "values": {"volume_Å3_per_atom": 20.02, "density_g_per_cm3": 15.56, "formation_energy_eV_per_atom": -0.935, "band_gap_eV": 0.0, "magnetic_order_without_4f_moments": "none"}, "measured": ["Measured at an unlisted temperature: a = 3.644 Å and c = 8.896 Å (Atoji, The Journal of Chemical Physics, 1970; COD 1510472). The relaxed volume is 1.7% larger. In the measured cell, the relaxed fractional coordinates put every atom within 0.03 Å of its measured place."], "notes_on_the_results": {"notes": ["Relaxed TmAu₂: space group I4/mmm, 3 atoms in the primitive cell, 20.02 Å³ per atom, 15.56 g/cm³", "Neighbours: Tm has 10 Au (8 at 2.98 and 2 at 2.99 Å) and 4 Tm at 3.67 Å. Au has 5 Au (1 at 2.94 and 4 at 3.01 Å) and 5 Tm (4 at 2.98 and 1 at 2.99 Å).", "Formation energy: −0.935 eV per atom, from hcp Tm (space group P6_3/mmc) and fcc Au (space group Fm-3m).", "Magnetism: no moments. No lower state came from starting with parallel spins. Tm's 4f moment is left out, since its 4f electrons are held in the core.", "Band gap (rev-vdW-DF2): none, so it is a metal. The density of states at the Fermi level, averaged over about 0.1 eV, is 0.33 per eV per atom."]}, "run_times": {"this_calculation": ["VASP, rev-vdW-DF2 single point, 3 runs (3 atoms, light settings): from 14 s (400 k-points) to 31 s (400 k-points, spin-polarised) on 16 vCPUs, summing to 74 s.", "The learned potential PET-OMat, finite-difference Hessian to precondition DFT's relaxation, 2 runs (3 atoms): 7 to 9 s each on 4 vCPUs (AMD EPYC).", "VASP, rev-vdW-DF2 relaxation, 2 runs (3 atoms, 3 steps): 47 s (400 k-points) and 1.9 min (1,944 k-points) on 16 vCPUs (AMD EPYC).", "VASP, rev-vdW-DF2 single point with band energies (3 atoms, 864 k-points, bands at 172 k-points): 52 s on 16 vCPUs (AMD EPYC).", "Together these used 78 vCPU-minutes."]}}